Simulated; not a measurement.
{"formula": "Sr2CaV2O8", "space_group": "R-3m", "property": "orbital make-up of the electronic states", "method": {"name": "r²SCAN, with Löwdin's projections of the states", "program": "our DFT code", "known_error": "In our tests on 61 crystals, our DFT code and VASP agreed within 0.05 eV on a centre and 1 point on a share nine times in ten, but another choice of orbitals often changes a share by 10 to 60% of itself, and typically moves a centre by 0.1 eV, or by 0.3 for an early metal's d and 0.7 for a metal's p."}, "notes": ["Our DFT code projects the states on free atoms' orbitals, made orthogonal by Löwdin's method, and our own script averages over energy, so counts and shares are approximate.", "A shell's centre is the mean energy of the middle 80% of its filled states, over all its element's atoms, and its marks are the means around their 10% and 90% points. Its count includes its share of the bonds, so a formally empty shell has one too.", "What a shell has below the lowest energy that is counted, as in the 2s bands of N, O and F, is left out, so its count can be short.", "Energies are from the valence-band top, and states are counted down to −12 eV. A shell may have gaps between its marks, so its centre is a mean and needn't be a level. Weight in a distant band can pull a mark far out, and the centre too.", "The shares of the highest filled and the lowest empty state are means over any states that are degenerate with them. Those within 0.3 eV can differ, since a flatter band nearby can outweigh that state.", "The rest of the states lies in shells that aren't named, such as most elements' outer s, or in no orbital, as between the atoms. Most metals' empty p shells aren't projected on, so their neighbours' counts and shares take in part of that weight.", "The empty d shells of Sr and Ca are projected on for the shares, and not for the counts.", "The d shells of Sr and Ca are wide enough to take in part of the neighbours' states, so their weight in the filled states can be too high.", "The remaining notes are on the crystal's structure and ground state.", "In our tests on thirteen oxides of pentavalent V, the gap in r²SCAN was from 13% narrower than the measured one to 30% wider, and more often wider."], "structure": {"cell": {"a": 5.592, "c": 19.776}, "sites": [["Sr", "6c", 0, 0, 0.1997], ["Ca", "3a", 0, 0, 0], ["V", "6c", 0, 0, 0.4033], ["O", "6c", 0, 0, 0.3187], ["O", "18h", 0.1657, 0.8343, 0.0982]], "relaxed_in": "r²SCAN", "starting_structure": "a calculated one from the Open Quantum Materials Database"}, "values": {"filled_shells": {"V 3d": {"electrons_per_atom": 3.0, "centre_eV": -2.82, "lower_mark_eV": -3.4, "upper_mark_eV": -2.0}, "O 2p": {"electrons_per_atom": 5.0, "centre_eV": -1.72, "lower_mark_eV": -3.2, "upper_mark_eV": -0.3}}, "shares_within_0.3_eV_of_the_valence_band_top_percent": {"O 2p": 97, "Sr 4d": 1, "the rest": 1}, "shares_within_0.3_eV_of_the_conduction_band_bottom_percent": {"V 3d": 69, "O 2p": 21, "Sr 4d": 5, "Ca 3d": 1, "the rest": 4}, "shares_of_the_highest_filled_state_percent": {"O 2p": 99, "the rest": 1}, "shares_of_the_lowest_empty_state_percent": {"V 3d": 70, "O 2p": 15, "Sr 4d": 9, "Ca 3d": 1, "the rest": 5}}, "ground_state": {"method": "r²SCAN", "program": "our DFT code", "energy_above_hull_meV_per_atom": 18, "magnetic_order": "none"}, "run_times": {"this_property": ["Our DFT code, r²SCAN single point with density of states, 2 runs (13 atoms, 6×6×6 k-mesh, 12×12×12 k-mesh for the density of states): 16 s each on 16 vCPUs (AMD EPYC).", "Of these, the runs added for the analysis of the shells (methods run: r²SCAN) used 4.3 vCPU-minutes.", "Of these, the runs added for the analysis of the band edges (methods run: r²SCAN) used 4.3 vCPU-minutes.", "A calculation may also rest on runs that weren't added for it."]}}